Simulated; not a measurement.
{"formula": "Ca5Al2Bi6", "space_group": "Pbam", "property": "Bader charges", "method": {"name": "r²SCAN+rVV10, with Bader's analysis of the density", "program": "our DFT code", "known_error": "In our tests on over 100 crystals, our DFT code's and VASP's mean charges of an element differed by 0.01 e in the median, and by about 0.3 e at most, in perchlorates, where our DFT code's match a calculation with all the electrons."}, "notes": ["Sites are numbered by element in the order of the structure's list, and are given only where an element's atoms differ by 0.05 e or more.", "A Bader charge is not an oxidation state: in a salt it's usually smaller, and in an alloy it also counts how the atoms share the space.", "Our own script averages the atoms' charges, and gives any maximum of the density on a bond between two like atoms of a non-metal or metalloid to those atoms.", "Electrons between the atoms, as in an electride, count as an atom's unless the density has a maximum there.", "The values leave out spin–orbit coupling."], "structure": {"cell": {"a": 7.496, "b": 23.339, "c": 4.534}, "sites": [["Ca", "2a", 0, 0, 0], ["Ca", "4g", 0.0426, 0.4109, 0], ["Ca", "4g", 0.2344, 0.2457, 0], ["Al", "4h", 0.1867, 0.1215, 0.5], ["Bi", "4g", 0.0298, 0.8638, 0], ["Bi", "4h", 0.0076, 0.6883, 0.5], ["Bi", "4h", 0.2038, 0.5034, 0.5]], "relaxed_in": "r²SCAN+rVV10", "starting_structure": "a calculated one from the Materials Project"}, "values": {"mean_charges_e": {"Ca": 1.39, "Al": 1.22, "Bi": -1.56}, "charges_of_unlike_sites_e": {"Ca1": 1.35, "Ca2": 1.41, "Ca3": 1.39, "Bi1": -1.57, "Bi2": -1.8, "Bi3": -1.32}, "mean_basin_volumes_Å3": {"Ca": 15.4, "Al": 14.9, "Bi": 48.3}}, "ground_state": {"method": "r²SCAN+rVV10", "program": "our DFT code", "energy_above_hull_meV_per_atom": 0, "magnetic_order": "none"}, "run_times": {"this_property": ["Our DFT code, r²SCAN+rVV10 single point with Bader charges (26 atoms, 140 k-points): 45 s on 16 vCPUs (AMD EPYC)."]}}